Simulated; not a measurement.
{"subject": "Diffusion of one Cu adatom at a close-packed step of Pt(100)", "series": ["Adatoms at a close-packed step of Pt(100), in which the adatom changes", "Cu adatoms at a close-packed step of metals' fcc (100) faces, in which the substrate's metal changes"], "substrate": "The cell has Pt₈₀ and one adatom, in 11.10 × 12.72 Å at 84°, and is 23.7 Å high. It was cut from the fcc crystal (a = 3.926 Å in r²SCAN+rVV10), with close-packed rows along x, and its lowest 40 atoms are held. The slab is the vicinal (9 1 1) face, whose straight steps have no kinks and lie only four or five rows apart. The clean slab was relaxed in each semilocal method, also from one random shake, which found nothing lower by over 0.02 eV. No other reconstruction was tried, whatever the real face does.", "method": {"r²SCAN+rVV10": "Plane-wave PAW in the DFT code, with a cutoff of 570 eV (the middle of a smooth one), 3 × 3 k-points centred on Γ, Gaussian smearing of 0.15 eV extrapolated to zero, and a dipole correction. Sites and saddles were run without spin, unless a test of each found a lower magnetic state. Each site and saddle is converged to 0.03 eV/Å on DFT's own forces, and each saddle's DFT curvature along its path is negative or nearly zero, unless a doubt says otherwise. Forces had an SCF tolerance of 1e-6 eV an atom, which is looser than the default. Each energy had the default, and the program's search for lower electronic states.", "PBEsol": "Converged in the same way at its own lattice constant (-0.2%), with a cutoff of 420 eV. Its points began at r²SCAN+rVV10's, and it had no search of its own for other sites or paths.", "RPBE": "Converged in the same way at its own lattice constant (+1.7%), with a cutoff of 420 eV. Its points began at r²SCAN+rVV10's, and it had no search of its own for other sites or paths.", "search": "The learned potential PET-MAD-S v1.6.0, corrected to this case's 32 r²SCAN+rVV10 points, proposed the structures. From 25 unlike places it found 4 sites and traced 6 paths between sites, and 1 exchange with one surface atom, of which DFT followed the lowest if it came within about 0.6 eV of the hops. Every energy here is DFT's, but which sites a saddle joins, and the stability of each point in other directions, rest on that corrected potential.", "left_out": "The energies have no zero-point or thermal part, and no spin–orbit coupling. The cell is neutral, and the surface has no defects but those named."}, "known_errors": ["Against 5 measured barriers along steps, r²SCAN+rVV10's median error is 35% (0.27 eV), and against 10 measured Ehrlich–Schwoebel barriers it is 0.15 eV (120% of their mean size), with 0.68 eV the worst. PBEsol's are 39% and 136%, and RPBE's 30% and 98%. Always guessing the median measured value would err by 18% and 0.05 eV (44%), so both miss our marks. It was noticed afterwards that one measured descent probably counts from a trap at the step's brink. Counted so, r²SCAN+rVV10's median error falls to 0.10 eV (85%), which still misses. Real steps have kinks, at which descent can be easier. On flat faces, mostly of metals, r²SCAN+rVV10's barriers have a median error of 26% against 87 measurements, which misses our mark of 20%.", "Against 26 measured adsorption energies of metal atoms, nearly all on metals, r²SCAN+rVV10's median error is 26% (0.53 eV; always guessing the measured median gives 15%), and it binds too strongly in 21. That misses our mark of 10%.", "A harder search from other starts, begun on another potential, was made for 7 random cases of this sort (1 slower one had not ended, and may do worse). It changed none of 27 barriers by over 0.03 eV, and 1 more had a value in only one of the searches. Rearranged structures are only met by chance, and it met one over 0.1 eV below the usual search's lowest in none of those cases.", "In 4 random cases at steps, one more layer with a finer k-mesh and more vacuum changed barriers by a mean of 0.02 eV (4% of their mean size) and at most 0.05 eV, and adsorption energies by a mean of 0.01 eV (1% or less of their mean size) and at most 0.01 eV. It changed one case's Ehrlich–Schwoebel barriers by more, from +0.09 to -0.06 eV by a hop, and from -0.07 to -0.16 by exchange. Wider terraces weren't tried. "], "meanings": "An adsorption energy is from the clean slab and the free atom, and is negative where the atom binds. The terrace's hop runs along the step, between the first and second rows behind the edge's own. A barrier for descending counts from the lowest site at the brink, or from the terrace's if the brink has none. An Ehrlich–Schwoebel barrier is the descent's saddle less that of the terrace's hop. In an exchange the adatom takes the place of an atom of the edge, and pushes it out to the step's foot. Exchange on the terrace and along the foot isn't covered, though on some (100) faces it is the terrace's easier move.", "doubts": ["Some of these results are doubtful; see the notes after them."], "energies_eV": {"barrier for hopping on the terrace": {"r²SCAN+rVV10": 0.821, "PBEsol": 0.84, "RPBE": 0.667}, "barrier for hopping along the step's foot": {"r²SCAN+rVV10": 0.589, "PBEsol": 0.609, "RPBE": 0.49}, "barrier for descending by a hop": {"r²SCAN+rVV10": 0.904, "PBEsol": 0.915, "RPBE": 0.687}, "Ehrlich–Schwoebel barrier, by a hop": {"r²SCAN+rVV10": 0.129, "PBEsol": 0.098, "RPBE": 0.039}, "barrier for descending by exchange": {"r²SCAN+rVV10": 1.141, "PBEsol": 1.284, "RPBE": 1.019}, "Ehrlich–Schwoebel barrier, by exchange": {"r²SCAN+rVV10": 0.366, "PBEsol": 0.467, "RPBE": 0.371}, "energy at the step's foot, from the terrace": {"r²SCAN+rVV10": -0.137, "PBEsol": -0.133, "RPBE": -0.077}, "adsorption energy at the step's foot": {"r²SCAN+rVV10": -4.445, "PBEsol": -4.348, "RPBE": -3.319}}, "agreement_between_methods": ["The barrier for hopping along the step's foot spans 0.119 eV among these 3 methods, or 21% of their mean size.", "The adsorption energy at the step's foot spans 1.126 eV among these 3 methods, or 28% of their mean size.", "Of descent by a hop and descent by exchange, descent by a hop is lower in r²SCAN+rVV10, PBEsol and RPBE.", "They agree on the sign of each energy that more than one of them gives."], "rates_per_second": {"about": "At 25, 100, 250 and 400 °C, for crossing one copy of that saddle from the site that its barrier counts from, by transition-state theory with no tunnelling or recrossing. Every method takes r²SCAN+rVV10's prefactors, which treat the adatom alone, on a held slab, as a quantum harmonic oscillator. The prefactors haven't been checked against measurements, and an error of 0.1 eV in a barrier changes a rate 49-fold at 25 °C and 5.6-fold at 400 °C.", "hopping on the terrace": {"prefactor": "3.9e12, 3.9e12, 3.9e12, 3.9e12 (from vibrations of 4.5, 4.5 and 5.3 THz at the site, and 4.4 and 6.2 THz across the saddle)", "r²SCAN+rVV10": "5.2e-2, 3.2e1, 4.8e4, 2.8e6", "PBEsol": "2.5e-2, 1.8e1, 3.2e4, 2.0e6", "RPBE": "2.1e1, 3.8e3, 1.5e6, 4.0e7", "fastest_over_slowest": "8.4e2, 2.2e2, 46, 20"}, "hopping along the step's foot": {"prefactor": "5.8e12, 5.7e12, 5.7e12, 5.7e12 (from vibrations of 3.9, 4.2 and 5.4 THz at the site, and 2.4 and 6.2 THz across the saddle)", "r²SCAN+rVV10": "6.4e2, 6.4e4, 1.2e7, 2.2e8", "PBEsol": "2.9e2, 3.4e4, 7.7e6, 1.6e8", "RPBE": "3.0e4, 1.4e6, 1.1e8, 1.2e9", "fastest_over_slowest": "1.0e2, 40, 14, 7.8"}, "descending by a hop": {"prefactor": "4.0e12, 4.0e12, 3.9e12, 3.9e12 (from vibrations of 4.4, 4.5 and 5.4 THz at the site, and 4.3 and 6.1 THz across the saddle)", "r²SCAN+rVV10": "2.1e-3, 2.4e0, 7.7e3, 6.7e5", "PBEsol": "1.4e-3, 1.7e0, 6.1e3, 5.6e5", "RPBE": "9.7e0, 2.1e3, 9.5e5, 2.8e7", "fastest_over_slowest": "7.1e3, 1.2e3, 1.6e2, 51"}, "descending by exchange": {"prefactor": "3.9e12, 3.9e12, 3.9e12, 3.9e12 (assumed to be that for hopping on the terrace, so these rates may be tenfold off or more)", "r²SCAN+rVV10": "2.0e-7, 1.5e-3, 4.0e1, 1.1e4", "PBEsol": "7.8e-10, 1.8e-5, 1.7e0, 9.5e2", "RPBE": "2.3e-5, 6.8e-2, 6.0e2, 9.2e4", "fastest_over_slowest": "3.0e4, 3.8e3, 3.6e2, 96"}}, "sites_and_saddles_in_r²SCAN+rVV10": {"terrace site": {"nearest_neighbours_A": "2 Pt at 2.49, 2 Pt at 2.51", "distance_beyond_the_edge's_row_A": -4.09, "height_over_the_edge's_row_A": 1.6, "most_displaced_atom_of_the_slab": "Pt, by 0.08 Å", "adatom's_Bader_charge_e": 0.37, "adatom's_Hirshfeld_moment_muB": 0.0, "change_in_the_work_function_eV": -0.22, "atoms_around_the_adatom_A": "Cu 0.00 0.00 0.00; Pt -1.44 -1.20 -1.64; Pt 1.44 -1.21 -1.64; Pt 1.43 1.62 -1.27; Pt -1.43 1.62 -1.27; Pt 0.00 0.47 -3.33"}, "saddle on the terrace": {"energy_over_the_terrace_site_eV": 0.821, "nearest_neighbours_A": "2 Pt at 2.39", "distance_beyond_the_edge's_row_A": -4.06, "height_over_the_edge's_row_A": 1.99, "most_displaced_atom_of_the_slab": "Pt, by 0.10 Å", "adatom's_Bader_charge_e": 0.37, "adatom's_Hirshfeld_moment_muB": 0.0, "change_in_the_work_function_eV": -0.42, "adatom's_rough_share_of_the_motion_along_the_path": 0.96, "atoms_around_the_adatom_A": "Cu 0.00 0.00 0.00; Pt 0.00 -1.22 -2.06; Pt 0.00 1.71 -1.67; Pt 2.77 1.62 -1.67; Pt -2.77 1.62 -1.67; Pt -2.77 -1.12 -2.04; Pt 2.77 -1.13 -2.04; Pt -1.38 0.51 -3.73; Pt 1.38 0.51 -3.73"}, "site at the brink": {"energy_over_the_terrace_site_eV": 0.046, "nearest_neighbours_A": "2 Pt at 2.50, 2 Pt at 2.51", "distance_beyond_the_edge's_row_A": -1.34, "height_over_the_edge's_row_A": 1.56, "most_displaced_atom_of_the_slab": "Pt, by 0.08 Å", "adatom's_Bader_charge_e": 0.34, "adatom's_Hirshfeld_moment_muB": 0.0, "change_in_the_work_function_eV": -0.25, "atoms_around_the_adatom_A": "Cu 0.00 0.00 0.00; Pt -1.44 -1.18 -1.66; Pt 1.44 -1.18 -1.66; Pt -1.43 1.60 -1.30; Pt 1.43 1.60 -1.30; Pt 0.00 0.56 -3.36"}, "saddle of the descent by a hop": {"energy_over_the_terrace_site_eV": 0.949, "nearest_neighbours_A": "2 Pt at 2.40", "distance_beyond_the_edge's_row_A": 0.57, "height_over_the_edge's_row_A": 1.84, "most_displaced_atom_of_the_slab": "Pt, by 0.09 Å", "adatom's_Bader_charge_e": 0.33, "adatom's_Hirshfeld_moment_muB": 0.0, "change_in_the_work_function_eV": -0.46, "adatom's_rough_share_of_the_motion_along_the_path": 1.0, "atoms_around_the_adatom_A": "Cu 0.00 0.00 0.00; Pt 1.47 -0.27 -1.87; Pt -1.47 -0.27 -1.87; Pt 0.00 1.58 -3.23; Pt 1.39 -2.97 -2.26; Pt -1.39 -2.97 -2.26; Pt 0.00 -1.26 -3.93"}, "saddle of the descent by exchange": {"energy_over_the_terrace_site_eV": 1.187, "nearest_neighbours_A": "1 Pt at 2.40, 1 Pt at 2.45, 1 Pt at 2.51, 1 Pt at 2.56", "distance_beyond_the_edge's_row_A": -0.6, "height_over_the_edge's_row_A": 0.56, "most_displaced_atom_of_the_slab": "Pt, by 1.67 Å, with its neighbours 1 Cu at 2.40, 1 Pt at 2.49, 1 Pt at 2.69, 1 Pt at 2.75 Å", "adatom's_Bader_charge_e": 0.39, "adatom's_Hirshfeld_moment_muB": 0.0, "change_in_the_work_function_eV": -0.15, "adatom's_rough_share_of_the_motion_along_the_path": 0.51, "atoms_around_the_adatom_A": "Cu 0.00 0.00 0.00; Pt -1.05 2.14 0.20; Pt -0.65 -2.22 -0.80; Pt 2.38 0.67 -0.42; Pt 0.77 -0.31 -2.42; Pt 2.14 -2.02 -0.78; Pt -1.91 -0.31 -2.37; Pt 0.81 2.45 -1.71; Pt -3.36 0.78 -0.42; Pt -2.09 2.51 -2.03; Pt -3.38 -2.02 -0.81"}, "site at the step's foot": {"energy_over_the_terrace_site_eV": -0.137, "nearest_neighbours_A": "2 Pt at 2.50, 2 Pt at 2.58, 1 Pt at 2.75", "distance_beyond_the_edge's_row_A": 2.82, "height_over_the_edge's_row_A": -0.13, "most_displaced_atom_of_the_slab": "Pt, by 0.16 Å", "adatom's_Bader_charge_e": 0.39, "adatom's_Hirshfeld_moment_muB": 0.0, "change_in_the_work_function_eV": -0.14, "atoms_around_the_adatom_A": "Cu 0.00 0.00 0.00; Pt 1.48 -1.00 -1.75; Pt -1.48 -1.00 -1.75; Pt -1.41 1.70 -1.32; Pt 1.41 1.71 -1.32; Pt 0.00 -2.74 -0.29; Pt 0.00 0.54 -3.49; Pt 2.80 -2.83 -0.29; Pt -2.80 -2.83 -0.29"}, "saddle along the step's foot": {"energy_over_the_terrace_site_eV": 0.451, "nearest_neighbours_A": "1 Pt at 2.38, 1 Pt at 2.68, 1 Pt at 2.72, 1 Pt at 2.74", "distance_beyond_the_edge's_row_A": 2.41, "height_over_the_edge's_row_A": 0.33, "most_displaced_atom_of_the_slab": "Pt, by 0.30 Å", "adatom's_Bader_charge_e": 0.4, "adatom's_Hirshfeld_moment_muB": 0.0, "change_in_the_work_function_eV": -0.2, "adatom's_rough_share_of_the_motion_along_the_path": 0.97, "atoms_around_the_adatom_A": "Cu 0.00 0.00 0.00; Pt -0.01 -0.57 -2.31; Pt -0.01 2.11 -1.65; Pt 1.37 -2.26 -0.66; Pt -1.38 -2.27 -0.66; Pt 2.80 -0.45 -2.04; Pt -2.81 -0.46 -2.04; Pt 2.75 2.19 -1.75; Pt -2.77 2.18 -1.75"}}, "clean_surface": {"work_function_eV": {"r²SCAN+rVV10": 5.72, "PBEsol": 5.71, "RPBE": 5.43}}, "free_atom": {"moment_muB": {"r²SCAN+rVV10": 1.0, "PBEsol": 1.0, "RPBE": 1.0}}, "notes_on_the_results": {"doubts": ["For the terrace site, saddle on the terrace, site at the brink, saddle of the descent by a hop, saddle of the descent by exchange, site at the step's foot, saddle along the step's foot and clean slab, the program warned in r²SCAN+rVV10 that it couldn't rule out a lower magnetic state."]}, "run_times": ["r²SCAN+rVV10 relaxation of a bulk metal in the DFT code (1 atoms): 10 s on 8 vCPUs (AMD EPYC).", "r²SCAN+rVV10 relaxation of a clean slab (80 atoms): 2,589 s on 16 vCPUs (AMD EPYC).", "search for sites and paths on the learned potential PET-MAD-S v1.6.0 (81 atoms): 274 s on 8 vCPUs (Intel Xeon).", "r²SCAN+rVV10 single points that steer the search in the DFT code, 5 runs (81 atoms): 11 to 24 s each on one H100.", "search for sites and paths on the learned potential PET-MAD-S v1.6.0, corrected to the DFT points so far, 3 runs (81 atoms): 187 to 464 s each on 8 vCPUs (AMD EPYC, Intel Xeon).", "r²SCAN+rVV10 points that settle a minimum, and its search for lower states, in the DFT code, 3 runs (81 atoms): 95 to 118 s each on one H100.", "r²SCAN+rVV10 points that settle a saddle, and its search for lower states, in the DFT code, 5 runs (81 atoms): 99 to 125 s each on one H100.", "r²SCAN+rVV10 single point of a clean slab, with the search for lower states, in the DFT code (80 atoms): 2,770 s on 16 vCPUs (Intel Xeon 6975P-C).", "r²SCAN+rVV10 states of a free atom in the DFT code (1 atoms): 40 s on 8 vCPUs (AMD EPYC).", "r²SCAN+rVV10 single points for the adatom's vibrations in the DFT code, 6 runs (81 atoms): 28 to 37 s each on one H100.", "PBEsol relaxation of a bulk metal in the DFT code (1 atoms): 7 s on 8 vCPUs (AMD EPYC).", "PBEsol relaxation of a clean slab, 2 runs (80 atoms): 91 to 442 s each on 16 vCPUs (AMD EPYC, Intel Xeon).", "PBEsol single point of a clean slab, with the search for lower states, in the DFT code (80 atoms): 520 s on 16 vCPUs (Intel Xeon).", "PBEsol states of a free atom in the DFT code (1 atoms): 11 s on 8 vCPUs (AMD EPYC).", "PBEsol points that settle a minimum, and its search for lower states, in the DFT code, 3 runs (81 atoms): 43 to 45 s each on one H100.", "PBEsol points that settle a saddle, and its search for lower states, in the DFT code, 4 runs (81 atoms): 30 to 42 s each on one H100.", "RPBE relaxation of a bulk metal in the DFT code (1 atoms): 8 s on 8 vCPUs (AMD EPYC).", "RPBE relaxation of a clean slab, 2 runs (80 atoms): 91 to 524 s each on 16 vCPUs (Intel Xeon, Intel Xeon 6975P-C).", "RPBE single point of a clean slab, with the search for lower states, in the DFT code (80 atoms): 491 s on 16 vCPUs (Intel Xeon).", "RPBE states of a free atom in the DFT code (1 atoms): 11 s on 8 vCPUs (AMD EPYC).", "RPBE points that settle a minimum, and its search for lower states, in the DFT code, 3 runs (81 atoms): 31 to 33 s each on one H100.", "RPBE points that settle a saddle, and its search for lower states, in the DFT code, 4 runs (81 atoms): 43 to 51 s each on one H100."]}